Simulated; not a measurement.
{"formula": "GdAuSn", "space_group": "P6_3mc", "property": "magnetic ground state among collinear orders", "method": {"name": "r²SCAN", "program": "dft", "known_error": "On compounds whose moments are Gd's in our tests, it told rightly whether a magnet has a net moment or is an antiferromagnet in 74 of 88, and gave a net moment to 14 of the 68 antiferromagnets. Its competing phases and elements may have used one too. Put on one zero, their energies agreed within 0.13 meV per atom in nine of ten, but about one magnetic run in fifty ended in another state."}, "notes": ["The moments are spins alone, and a site's is that within a sphere whose radius is about 0.4 of its atom's shortest bond.", "The values with spin–orbit coupling rest on a further run, with no atom moved and the spins started along c. All the others leave it out.", "A real form can lie above another if it is made at high pressure or temperature. DFT can also misrank two forms, as r²SCAN puts rutile above anatase, and hcp Co above bcc.", "r²SCAN can choose the wrong magnetic order in a metal."], "caution": "Some of these results are doubtful; see the notes after them.", "values": {"magnetic_order": "antiferromagnetic", "kind_of_order_is_decided_in_this_method": true, "net_moment_μB_per_formula_unit": 0.0, "site_moments_μB": {"Gd": [7.11, -7.11]}, "with_spin_orbit": {"sizes_of_spin_moments_μB": {"Gd": 7.08}}, "without_it_on_the_same_k_points": {"sizes_of_spin_moments_μB": {"Gd": 7.11}}, "list_of_orders": [{"order": "the ground state's order (spins opposed in none of the Gd–Gd pairs at 3.76 Å and 2/3 at 4.70 Å)", "energy_meV_per_magnetic_atom": -15.3}, {"order": "spins opposed in half of the Gd–Gd pairs at 3.76 Å and none at 4.70 Å", "energy_meV_per_magnetic_atom": -5.6}, {"order": "spins opposed in half of the Gd–Gd pairs at 3.76 Å and 2/3 at 4.70 Å", "energy_meV_per_magnetic_atom": -5.1}, {"order": "spins opposed in all of the Gd–Gd pairs at 3.76 Å and 2/3 at 4.70 Å", "energy_meV_per_magnetic_atom": -1.4}, {"order": "parallel spins", "energy_meV_per_magnetic_atom": 0}]}, "structure": {"cell": {"a": 4.7, "c": 7.505}, "sites": [["Gd", "2a", 0, 0, 0], ["Au", "2b", "1/3", "2/3", 0.1755], ["Sn", "2b", "1/3", "2/3", 0.7754]], "relaxed_in": "r²SCAN", "starting_structure": "a calculated one from the Materials Project"}, "measured": ["The measured magnetic order is antiferromagnetic, with k = (1/2, 0, 0), at 1.6 K, by neutron diffraction and magnetometry (Baran et al., Journal of Physics Condensed Matter, 1997).", "A real order can be non-collinear, or repeat over a longer distance than any of the few arrangements that are calculated."], "ground_state": {"method": "r²SCAN", "program": "dft", "energy_above_hull_meV_per_atom": 33}, "notes_on_the_results": {"notes": ["By their coarse meshes of k-points, the list's energies can be several meV off.", "The crystal lies 33 meV per atom above another structure of this formula, one from the Materials Project in space group F-43m.", "Spins are parallel out to 3.75 Å, and opposed in 2/3 of the Gd–Gd pairs at 4.70 Å and in 2/3 at 6.01 Å. The spins form alternating (100) layers, 4.1 Å apart.", "This is the lowest state found from six collinear starts. The list's distances and energies, per Gd, are from rougher runs with fewer k-points, on the structure relaxed from parallel spins. With the two compared states relaxed and with the full k-points, this state lies 15.4 meV per Gd below parallel spins. The list leaves out further states, from −0.4 up.", "By our own fit to the orders' energies, the couplings compete. So a non-collinear order, which this search leaves out, is likely to be lower."]}}